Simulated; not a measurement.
{"formula": "Sr3RhIn3Sn2", "space_group": "P-62m", "property": "orbital make-up of the electronic states", "method": {"name": "r²SCAN, with Löwdin's projections of the states", "program": "our DFT code", "known_error": "In our tests on 61 crystals, our DFT code and VASP agreed within 0.05 eV on a centre and 1 point on a share nine times in ten, but another choice of orbitals often changes a share by 10 to 60% of itself, and typically moves a centre by 0.1 eV, or by 0.3 for an early metal's d and 0.7 for a metal's p."}, "notes": ["Our DFT code projects the states on free atoms' orbitals, made orthogonal by Löwdin's method, and our own script averages over energy, so counts and shares are approximate.", "A shell's centre is the mean energy of the middle 80% of its filled states, over all its element's atoms, and its marks are the means around their 10% and 90% points. Its count includes its share of the bonds, so a formally empty shell has one too.", "Energies are from the Fermi level, and states are counted down to −12 eV, or −17 for In 5s, In 5p, Sn 5s and Sn 5p. A shell may have gaps between its marks, so its centre is a mean and needn't be a level. Weight in a distant band can pull a mark far out, and the centre too.", "Densities of states are of both spins, and are converged to about 5%, except beside narrow peaks and in dips. Those at the Fermi level are averaged over about 0.1 eV, so beside a steep edge they take in its tail.", "The rest of the states lies in shells that aren't named, such as most elements' outer s, or in no orbital, as between the atoms. Most metals' empty p shells aren't projected on, so their neighbours' counts and shares take in part of that weight.", "The empty d shell of Sr is projected on for the shares, and not for the counts.", "The d shell of Sr is wide enough to take in part of the neighbours' states, so its weight at the Fermi level can be too high.", "These states are calculated without spin–orbit coupling, which would split In 5p and Sn 5p."], "values": {"filled_shells": {"Rh 4d": {"electrons_per_atom": 8.6, "centre_eV": -1.64, "lower_mark_eV": -2.6, "upper_mark_eV": -0.9}, "In 5s": {"electrons_per_atom": 1.2, "centre_eV": -5.51, "lower_mark_eV": -8.1, "upper_mark_eV": -2.1}, "In 5p": {"electrons_per_atom": 2.3, "centre_eV": -2.56, "lower_mark_eV": -6.8, "upper_mark_eV": -0.4}, "Sn 5s": {"electrons_per_atom": 1.5, "centre_eV": -7.04, "lower_mark_eV": -8.3, "upper_mark_eV": -3.4}, "Sn 5p": {"electrons_per_atom": 3.4, "centre_eV": -1.67, "lower_mark_eV": -4.6, "upper_mark_eV": -0.5}}, "states_at_the_fermi_level_per_eV_per_atom": 0.7, "mean_states_per_eV_per_atom_in_ranges_from_the_fermi_level": {"−1.5 to 0 eV": 0.78, "−0.3 to 0 eV": 0.56, "0 to 0.3 eV": 0.49, "0 to 1.5 eV": 0.35}, "shares_at_the_fermi_level_percent": {"In 5p": 32, "Sr 4d": 28, "Sn 5p": 17, "Rh 4d": 11, "In 5s": 4, "Sn 5s": 1, "the rest": 6}, "states_at_the_fermi_level_per_eV_per_atom_of_its_element": {"Sr 4d": 0.59, "Rh 4d": 0.71, "In 5s": 0.091, "In 5p": 0.68, "Sn 5s": 0.022, "Sn 5p": 0.54}}, "structure": {"cell": {"a": 7.746, "c": 4.785}, "sites": [["Sr", "3f", 0.4001, 0, 0], ["Rh", "1a", 0, 0, 0], ["In", "3g", 0.7733, 0, 0.5], ["Sn", "2d", "1/3", "2/3", 0.5]], "relaxed_in": "r²SCAN", "starting_structure": "a calculated one from the Alexandria database"}, "ground_state": {"method": "r²SCAN", "program": "our DFT code", "energy_above_hull_meV_per_atom": 69, "magnetic_order": "none"}, "notes_on_the_results": {"notes": ["Within 1.5 eV of the Fermi level the density of states, per eV and atom and averaged over about 0.1 eV, is highest (1.31) at −1.35 eV. It stays above half of that from −2.48 to −0.78 eV, which reaches beyond those 1.5 eV. Within 1.5 eV of the Fermi level it is lowest (0.19) at +0.45 eV."]}, "run_times": {"this_property": ["Our DFT code, r²SCAN single point with density of states, 2 runs (9 atoms, 288 k-points, 1,400-point k-mesh for the density of states): 27 to 30 s each on 16 vCPUs (AMD EPYC).", "Of these, the runs added for the analysis of the shells (methods run: r²SCAN) used 7.2 vCPU-minutes.", "Of these, the runs added for the analysis of the Fermi level (methods run: r²SCAN) used 8.0 vCPU-minutes.", "A calculation may also rest on runs that weren't added for it."]}}